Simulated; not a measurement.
{"formula": "Ni6RhPt", "space_group": "P4/mmm", "property": "magnetic ground state among collinear orders", "method": {"name": "r²SCAN", "program": "dft", "known_error": "On metals of V to Ni other than oxides and halides in our tests, it told rightly whether a magnet has a net moment or is an antiferromagnet in 82 of 96, made strong magnets' net moments 14% too large on average, and gave moments to 13 of 22 that have no magnetic order. Its competing phases and elements may have used any of our builds. Put on one zero, their energies agreed within 0.13 meV per atom in nine of ten, but about one magnetic run in fifty ended in another state."}, "notes": ["The moments are spins alone, and a site's is that within a sphere whose radius is about 0.4 of its atom's shortest bond.", "A label such as Ni1 counts that element's sites, in the structure's order.", "The values with spin–orbit coupling rest on a further run, with no atom moved and the spins started along c. All the others leave it out.", "Moments that are too large can reverse the polarisation's sign, as they do in iron.", "In our tests r²SCAN made most magnetic metals' net moments too large, a few by over half. A weak moment can be several times too large, and even a large one may not be real.", "The magnetic orders were compared without spin–orbit coupling, which is strong on Rh, and can change which is lowest."], "caution": "Some of these results are doubtful; see the notes after them.", "values": {"magnetic_order": "ferromagnetic", "kind_of_order_is_decided_in_this_method": true, "net_moment_μB_per_formula_unit": 6.28, "magnetisation_T": 0.78, "site_moments_μB": {"Ni1": 0.97, "Ni2": 0.88, "Ni3": 0.92, "Rh": 0.86, "Pt": 0.33}, "spin_polarisation_at_fermi_level_percent": -76, "with_spin_orbit": {"sizes_of_spin_moments_μB": {"Ni": 0.95, "Rh": 0.88, "Pt": 0.34}, "net_spin_moment_μB_per_formula_unit": 6.47}, "without_it_on_the_same_k_points": {"sizes_of_spin_moments_μB": {"Ni": 0.96, "Rh": 0.9, "Pt": 0.34}, "net_spin_moment_μB_per_formula_unit": 6.54}, "list_of_orders": [{"order": "parallel spins", "energy_meV_per_magnetic_atom": 0}, {"order": "no moments", "energy_meV_per_magnetic_atom": 98}]}, "structure": {"cell": {"a": 3.608, "c": 7.204}, "sites": [["Ni", "1a", 0, 0, 0], ["Ni", "1b", 0, 0, 0.5], ["Ni", "4i", 0, 0.5, 0.2466], ["Rh", "1c", 0.5, 0.5, 0], ["Pt", "1d", 0.5, 0.5, 0.5]], "relaxed_in": "r²SCAN", "starting_structure": "a calculated one from the Alexandria database"}, "ground_state": {"method": "r²SCAN", "program": "dft", "energy_above_hull_meV_per_atom": 7}, "notes_on_the_results": {"notes": ["By their coarse meshes of k-points, the list's energies can be several meV off.", "The polarisation is averaged over about 0.1 eV, and is negative since it favours the minority spin.", "This is the lowest state found from 13 collinear starts. The list's distances and energies, per Ni or Rh atom, are from rougher runs with fewer k-points, on the structure relaxed from parallel spins. With the two compared states relaxed and with the full k-points, the best other state lies 98 meV per Ni or Rh atom higher."]}}